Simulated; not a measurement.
{"formula": "SbN2F5", "space_group": "Immm", "property": "large polarons", "method": {"name": "r²SCAN+rVV10, by Fröhlich's model and Feynman's solution of it, from the band masses, the Born charges and the vibrations at Γ, with the response to a field in r²SCAN", "program": "dft", "known_error": "In our tests on six simple semiconductors and halides, the electrons' coupling lay within 20% of the value that follows from measurements in five (listed by Devreese, arXiv:cond-mat/0004497) and was half of it in CuCl (whose measured phonon we took from memory), and holes, edges of d or f bands and compounds of Pb, Bi or Po weren't tested."}, "notes": ["Spin–orbit coupling is left out. Where an edge is made of the levels of Sb, other than s levels, it can change that carrier's mass severalfold, and the other values change with the mass.", "Masses are in electron masses, at the polar phonons' energy from each band edge, and α is the Fröhlich coupling. The model leaves out short-range forces, which can trap a carrier whatever its α.", "Here k is in the reciprocal vectors of the cell that is given.", "The remaining notes are on the crystal's structure and ground state.", "The gap of a halide in r²SCAN+rVV10 is typically 25 to 35% too narrow, by our tests."], "caution": "The crystal's structure or ground state is in some doubt; see the notes after the results.", "values": {"electron_frohlich_coupling": 5.02, "electron_polaron_binding_meV": 217, "electron_polaron_mass_m_e": null, "hole_frohlich_coupling": 15.0, "hole_polaron_binding_meV": null, "hole_polaron_mass_m_e": null, "mean_longitudinal_polar_phonon_meV": 40}, "structure": {"cell": {"a": 4.052, "b": 7.412, "c": 8.667}, "sites": [["Sb", "2a", 0, 0, 0], ["N", "4h", 0, 0.0738, 0.5], ["F", "2b", 0, 0.5, 0.5], ["F", "8l", 0, 0.1759, 0.1521]], "relaxed_in": "r²SCAN+rVV10", "starting_structure": "a calculated one from the Alexandria database"}, "ground_state": {"method": "r²SCAN+rVV10", "program": "dft", "energy_above_hull_meV_per_atom": 21, "magnetic_order": "none"}, "notes_on_the_results": {"notes": ["ε∞ is 1.94 and ε₀ is 3.96, and 1/ε∞ − 1/ε₀, as a mean over directions, is 0.238. The longitudinal polar modes that screen most lie between 25 and 90 meV. One mean stands for them only roughly.", "Electrons, at Γ: the conductivity mass is 1.3, and α uses ⟨√m⟩² = 1.3. Summed over the polar modes, α is 5.02, and with a mean phonon of 40 meV the length √(ħ/2mω) is 8.4 Å. The polaron is bound by 217 meV, and its mass is 6.0. With the band's anisotropy, the coupling adds to the polaron's mass, to first order, as α = 5.87 would in a round band. The polaron's mass counts as no value, since at so strong a coupling it rises steeply with any error in α, and the carrier may trap itself.", "Holes, at the zone-boundary point k = (0, 0.5, 0.5): the conductivity mass is 6.8, and α uses ⟨√m⟩² = 10. Summed over the polar modes, α is 15.02, and with a mean phonon of 41 meV the length √(ħ/2mω) is 3.1 Å. The polaron is bound by 1090 meV, and its mass is 11000. With the band's anisotropy, the coupling adds to the polaron's mass, to first order, as α = 23.19 would in a round band. By direction and band, the masses run from about 2.0 to 53 or more, so one mass stands for them only roughly. The polaron's binding and mass count as no value, since so strongly coupled a carrier may well trap itself and hop, which a large polaron's model doesn't describe. Many carriers would lie further from the edge than the band was followed, so the conductivity mass and the polaron's mass are rough. Another valley at Γ, 0.06 eV further from the gap, is left out.", "Each band within 0.12 eV of an edge is calculated out to 0.4 Å⁻¹ from it, and interpolated smoothly between the calculated directions. The conductivity mass is from the carriers' mean squared speed in those bands, by Boltzmann's weights. Their kT is set to two fifths of the phonons' energy, so that a parabolic band's current would be carried at that energy.", "For the coupling and the range of masses, a band is taken as a parabola in each direction, which understates α and the polaron's mass where it flattens further out. Where it doesn't reach the phonons' energy, the parabola is fitted where it comes nearest to that, and is rough. In the coupling, a split-off band counts by its Boltzmann factor at 300 K, or is left out if it's over 0.04 eV away and flat in some direction. A polaron's mass is the conductivity mass times the factor that Feynman's whole solution gives for the ellipsoid that best fits its band.", "The remaining notes are on the crystal's structure and ground state.", "The crystal's relaxation began in space group C2/m with 8 atoms in the primitive cell, and ended within 0.03 Å of the higher symmetry of space group Immm.", "Learned potentials relaxed some other structures of this formula and put them higher, and DFT didn't calculate them, so one may still be lower."]}, "run_times": {"this_property": ["r²SCAN+rVV10 finite-difference Γ-point phonons with their ground state (8 atoms, 81 k-points): 19 s on 16 vCPUs (AMD EPYC).", "r²SCAN DFPT permittivity and Born charges with their ground state (8 atoms, 81 k-points, further k-points of its own for the field's response): 11 s on 4 vCPUs (AMD EPYC).", "r²SCAN+rVV10 single point with band energies, 4 runs (8 atoms, 81 k-points): from 5 s (bands at 4 k-points) to 9 s (bands at 63 k-points) on 4 vCPUs (AMD EPYC), summing to 28 s.", "Together these used 7.7 vCPU-minutes."]}}